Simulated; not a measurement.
{"formula": "CuMgMn4O8", "space_group": "P1", "property": "magnetic ordering temperature, exchange couplings and magnons", "method": {"name": "r²SCAN linear response, with a classical Monte Carlo", "program": "The DFT code and UppASD 6.0.2"}, "notes": ["These values belong to the calculated collinear order, which may well not be the real one, and another order would have others.", "The spins are turned slightly, with all the electrons free to relax, and the energy is mapped on E = −Σ J e·e over pairs of unit vectors, so a positive J favours parallel spins.", "The response leaves out the U with which the crystal was relaxed.", "The model leaves out anisotropy, which can hold a collinear order against a small gain.", "The Curie–Weiss temperature is much rougher than an ordering temperature, and can have the wrong sign where couplings compete.", "A coupling's neighbours are the number of such pairs that an atom of its first site has, on average.", "An element's sites are numbered as they come in the structure.", "The remaining notes are on the crystal's structure and ground state.", "In our tests on ten oxides and oxychlorides of divalent Cu, the gap in r²SCAN with a U missed measured ones by 0.4 eV on average, and was from 1.0 too narrow to 0.4 too wide.", "r²SCAN+U can choose the wrong magnetic order, or give one to a crystal that really has none.", "Where Cu is beyond divalent, the gap and the moments can be false: r²SCAN with a U gave both to LaCuO₃, whose films are paramagnetic metals (Wang et al., arXiv:2504.07369, 2025).", "With a U, an order of the d orbitals can distort a crystal far more than it really does."], "caution": "Some of these results are doubtful; see the notes after them.", "values": {"curie_temperature_K": null, "mean_field_temperature_K": null, "curie_weiss_temperature_K": -169, "model_keeps_the_order": false, "magnon_bandwidth_meV": null, "mean_spins_with_what_they_induce_μB": {"Cu": 0.91, "Mn4": 4.01, "Mn1": 4.72, "Mn3": 3.85, "Mn2": 3.04}, "chief_couplings": [{"pair": "Mn3–Mn2", "distance_Å": 2.87, "neighbours": 1, "spins": "opposed", "J_meV": -20.7}, {"pair": "Mn3–Mn2", "distance_Å": 2.9, "neighbours": 1, "spins": "opposed", "J_meV": -15.8}, {"pair": "Cu–Mn4", "distance_Å": 2.88, "neighbours": 1, "spins": "opposed", "J_meV": 3.0}, {"pair": "Cu–Mn4", "distance_Å": 2.9, "neighbours": 1, "spins": "opposed", "J_meV": 3.4}, {"pair": "Cu–Mn3", "distance_Å": 3.03, "neighbours": 1, "spins": "parallel", "J_meV": 3.0}, {"pair": "Cu–Mn3", "distance_Å": 3.03, "neighbours": 1, "spins": "parallel", "J_meV": 2.2}, {"pair": "Mn4–Mn3", "distance_Å": 3.03, "neighbours": 1, "spins": "opposed", "J_meV": -7.1}, {"pair": "Mn4–Mn2", "distance_Å": 3.05, "neighbours": 2, "spins": "parallel", "J_meV": 13.8}, {"pair": "Cu–Mn2", "distance_Å": 3.08, "neighbours": 2, "spins": "opposed", "J_meV": -14.5}, {"pair": "Cu–Mn1", "distance_Å": 3.37, "neighbours": 1, "spins": "opposed", "J_meV": -21.4}, {"pair": "Mn1–Mn3", "distance_Å": 3.61, "neighbours": 1, "spins": "opposed", "J_meV": -13.0}, {"pair": "Mn4–Mn1", "distance_Å": 3.38, "neighbours": 1, "spins": "parallel", "J_meV": -11.0}]}, "structure": {"cell": {"a": 5.767, "b": 5.779, "c": 6.064, "alpha": 118.22, "beta": 117.2, "gamma": 90.92}, "sites": [["Cu", "1a", 0, 0, 0], ["Mg", "1a", 0.6079, 0.3646, 0.2269], ["Mn", "1a", 0.3892, 0.6343, 0.7717], ["Mn", "1a", 0.5003, 0.9998, 0.5004], ["Mn", "1a", 0.9979, 0.9999, 0.5], ["Mn", "1a", 0.9999, 0.4978, 0.0002], ["O", "1a", 0.2107, 0.2497, 0.9859], ["O", "1a", 0.2479, 0.7757, 0.498], ["O", "1a", 0.2572, 0.2208, 0.5068], ["O", "1a", 0.272, 0.7797, 0.0725], ["O", "1a", 0.7256, 0.2216, 0.931], ["O", "1a", 0.7383, 0.7722, 0.4862], ["O", "1a", 0.7474, 0.2243, 0.4954], ["O", "1a", 0.793, 0.7511, 0.0168]], "relaxed_in": "r²SCAN+U (U = 3 eV on Cu and 1.7 eV on Mn)", "starting_structure": "a calculated one from the Materials Project"}, "ground_state": {"method": "r²SCAN+U", "program": "dft", "energy_above_hull_meV_per_atom": 36, "magnetic_order": "ferrimagnetic", "kind_of_order_is_decided_in_this_method": false}, "notes_on_the_results": {"notes": ["In this calculation it is an insulator, with a gap of 0.41 eV. That is judged on a k-mesh, between whose points so narrow a gap may close. The moment on O2 (0.11 μB) counts as induced, and not as a spin. Induced moments are by Hirshfeld's partitioning.", "All of one atom's couplings add up to: Cu +52.2, Mn4 +3.69, Mn1 +10.8, Mn3 +68.6, Mn2 +87.8 meV. In such a sum each counts as positive where it favours this order. The model fades them out between 7 and 14 Å, and each sum is of the faded ones, though the chief couplings are given whole. Couplings that aren't listed change these sums markedly. In the model, parallel spins lie 47 meV per spin above this order, with the structure held.", "Cooled in UppASD, the model ends in a spiral or canted state, 7.2 meV per spin below this order. That gain is 24.3% of the cooled state's energy. In that state the Mn4–Mn2 pairs at 3.05 Å that are parallel in this order have a mean cosine of +0.30, and the Mn4–Mn1 pairs at 3.38 Å that are parallel in this order have a mean cosine of −0.86.", "In a classical Monte Carlo (UppASD) the cooled state orders at 136 K, against 245 K in mean field. Since that state isn't the collinear order that was calculated, neither of its temperatures is given as a value. Couplings from small turns may not hold so far from the calculated order, so they suggest only that turning some spins would lower it. In a ferrimagnet the Curie–Weiss temperature describes only the susceptibility far above the transition, and says little about the transition itself.", "The response is on a k-mesh of 216 points, with a smearing of 0.05 eV.", "With the same couplings, quantum spins that all had one S would have mean-field and Curie–Weiss temperatures (S + 1)/S times as large as these classical ones. But the model's moments differ in size, and if the real spins do too, no such factor holds.", "For Cr, Mn, Fe and Ni, r²SCAN's couplings are usually too strong (judging by Alaei et al., arXiv:2504.15764). Classical spins order too low, which partly hides that in the temperature.", "On Cu, r²SCAN's magnons are probably too high, as Sr₂CuO₂Cl₂'s are by nearly half.", "The remaining notes are on the crystal's structure and ground state.", "The crystal's relaxation began in space group Cm with 14 atoms in the primitive cell, and didn't keep that symmetry.", "Learned potentials relaxed some other structures of this formula and put them higher, and DFT didn't calculate them, so one may still be lower.", "Against the structure on which the magnetic orders were first compared, the lowest one's relaxation strains the crystal by up to 1.3% and shifts atoms by up to 0.15 Å."]}, "run_times": {"this_property": ["r²SCAN single point (14 atoms, 5×5×5 k-mesh, spin-polarised, light settings): 25 s on 16 vCPUs (AMD EPYC).", "r²SCAN single point with exchange couplings (14 atoms, 6×6×6 k-mesh, spin-polarised): 11 min on 16 vCPUs (Intel Xeon).", "UppASD, classical Heisenberg Monte Carlo temperature scan with the model's ground state (5 spins and 942 couplings per cell, supercells of some thousands of spins): 4.0 min on 2 vCPUs (AMD EPYC).", "Together these used 3.1 vCPU-hours."]}}